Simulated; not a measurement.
{"formula": "Na2SbAsTe4", "space_group": "P2/m", "property": "refractive index and optical absorption", "method": {"name": "r²SCAN+rVV10 by independent particles, moved to HSE06's gap, without excitons, local fields, phonons or spin–orbit coupling", "program": "dft", "known_error": "In our tests on 54 crystals with direct gaps over 1.2 eV, it missed the refractive index measured below the gap by 3% on average, while Abbe numbers were about a quarter too high, and absorption near the edge was often only half the measured."}, "notes": ["If p, d or f levels of Sb and Te form a band edge, spin–orbit coupling mixes them, which can shrink the spread between polarisations.", "Coordinates of k are in the reciprocal axes of the conventional cell.", "The remaining notes are on the crystal's structure and ground state.", "Without spin–orbit coupling, a narrow gap in r²SCAN+rVV10 of a compound of Sb, Te, Hg or Tl can be too wide as well as too narrow."], "caution": "Some of these results are doubtful; see the notes after them.", "structure": {"cell": {"a": 7.426, "b": 4.275, "c": 7.879, "beta": 108.19}, "sites": [["Na", "1a", 0, 0, 0], ["Na", "1e", 0.5, 0.5, 0], ["Sb", "1f", 0, 0.5, 0.5], ["As", "1g", 0.5, 0, 0.5], ["Te", "2m", 0.256, 0, 0.7291], ["Te", "2n", 0.2724, 0.5, 0.2791]], "relaxed_in": "r²SCAN+rVV10", "starting_structure": "a calculated one from the Alexandria database"}, "values": {"refractive_index_at_long_wavelengths": 4.08, "electronic_permittivity": 16.7, "refractive_index_at_589_nm": 5.3, "refractive_index_at_589_nm_by_polarisation": {"along c": 4.57, "perpendicular to the bc plane": 5.41, "along b": 5.98}, "birefringence_at_long_wavelengths": 0.756, "birefringence_at_589_nm": 1.406, "abbe_number": null, "onset_of_direct_absorption_at_1_per_μm_eV": 1.35, "onset_above_band_gap_eV": 0.49, "onset_of_direct_absorption_at_10_per_μm_eV": 1.61, "direct_absorption_at_589_nm_per_μm": 43, "efficiency_of_an_ideal_solar_cell_0.5_μm_thick_by_direct_absorption_percent": 17.8}, "ground_state": {"method": "r²SCAN+rVV10", "program": "dft", "energy_above_hull_meV_per_atom": 30, "magnetic_order": "none"}, "notes_on_the_results": {"notes": ["Every transition is moved up by 0.23 eV, which makes the least direct gap 1.32 eV, as in HSE06. The band gap in HSE06 is 0.86 eV, and without phonons nothing is absorbed between the two.", "The transition across r²SCAN+rVV10's least direct gap, at a point near k = (0.35, 0, 0.02), is allowed: its Kane energy 2|p|²/m is 1.95 eV, as a mean over polarisations.", "Some polarisation reaches 1 per μm at 1.32 eV, and at 1.46 eV all of them do, a spread of 0.14 eV. The first polarisation lies nearly perpendicular to the bc plane and the last nearly perpendicular to the ab plane, 85° apart.", "Up to 8 eV, the mean ε₂, smoothed by 0.1 eV, has a peak of 32 at 3.0 eV.", "Light of 589 nm lies above the direct gap, so the index there is the real part of a complex one, which we haven't tested and which can change fast with the wavelength. The mean index doesn't rise from 656 nm to 486, where it is 5.66 and 5.12, so it has no Abbe number.", "Sunlight (AM1.5G) offers 52.2 mA/cm² above the band gap of 0.86 eV, of which a film 500 nm thick on a mirror, with no reflection at its front, absorbs 34.6 by direct transitions. With only the radiative loss of a perfect absorber with that gap, a film's efficiency would be 17.8%. With so indirect a gap a real film also absorbs with a phonon's help, as silicon does, and could be far more efficient.", "Spin–orbit coupling, which is left out, narrows the least direct gap by 0.11 eV, and may move the onsets by as much.", "The onsets share the error of HSE06's gap. In our tests on 27 semiconductors to which it gave under 1 eV, HSE06 missed the measured gap by 0.2 eV on average."]}, "run_times": {"this_property": ["HSE06 single point with band energies (8 atoms, 72 k-points, bands at 9 k-points): 20 s on 16 vCPUs (AMD EPYC).", "r²SCAN+rVV10 single point with independent-particle optics (8 atoms, 140 k-points, 70-point k-mesh for the optics, 99 bands, k·p interpolation between the k-points): 94 s on 4 vCPUs (Intel Xeon).", "r²SCAN+rVV10 single point with independent-particle optics (8 atoms, 140 k-points, 1 k-point for the optics, 14 empty bands): 52 s on 4 vCPUs (Intel Xeon).", "Together these used 15 vCPU-minutes."]}}